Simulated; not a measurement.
{"formula": "Mo3Se4S2", "space_group": "P3m1", "property": "point defect", "of": {"defect": "Se vacancy", "site": ["Se", "1b", "1/3", "2/3", 0.084]}, "method": {"name": "DD-RSH-CAM supercell at one k-point, with the atoms held where r²SCAN+rVV10 left them after a search in PBEsol, and corrected for its size", "program": "VASP 6.6.1, with our DFT code for the band gap and the permittivities, and pydefect 0.10.1 for the correction", "known_error": "Seven anion vacancies' levels were 0.2 eV from measured ones on average."}, "notes": ["VASP then ran DD-RSH-CAM on one of the defect's structures and on the perfect cell, with the atoms held. Those are the states that were stable in r²SCAN or might become so, and the hybrid hasn't tested any other charge. The valence-band top is the perfect cell's highest level, moved by r²SCAN's step from its k-point to the true top, and the gap of 0.9 eV is DD-RSH-CAM's by our DFT code. DD-RSH-CAM's share of exact exchange falls from 100% at short range to 8% at long range, which is the inverse of the crystal's electronic permittivity, and is half way between at 0.4 Å. Where a band edge is made of d levels whose shell isn't full, DD-RSH-CAM's gap can be far too wide: by 1 to 3 eV in the monoxides from MnO to NiO (Liu et al., 2020, J. Phys.: Condens. Matter 32, 015502). In our tests it is 0.7 eV too wide in TiO₂, whose shell is empty, and in LiCoO₂, whose cobalt has no moment, it is 6.5 eV where HSE06 gives 4.2."], "caution": "Some of these results are doubtful; see the notes after them.", "values": {"host_band_gap_eV": 0.91, "stable_charges": [0], "further_charges_may_be_stable": true, "transition_levels": []}, "structure": {"cell": {"a": 3.258, "c": 19.924}, "sites": [["Mo", "1a", 0, 0, 0], ["Mo", "1a", 0, 0, 0.3496], ["Mo", "1b", "1/3", "2/3", 0.6691], ["Se", "1a", 0, 0, 0.5852], ["Se", "1a", 0, 0, 0.7532], ["Se", "1b", "1/3", "2/3", 0.084], ["Se", "1b", "1/3", "2/3", 0.916], ["S", "1b", "1/3", "2/3", 0.2729], ["S", "1b", "1/3", "2/3", 0.4265]], "relaxed_in": "r²SCAN+rVV10", "starting_structure": "a calculated one from the Alexandria database"}, "ground_state": {"method": "r²SCAN+rVV10", "program": "our DFT code", "energy_above_hull_meV_per_atom": 20, "magnetic_order": "none"}, "notes_on_the_results": {"notes": ["Charges from +2 to 0 were calculated, in a supercell of 81 atoms whose images lie 9.8 Å apart. There, at one mean-value k-point, away from Γ, VASP relaxed seven defect structures with PBEsol, and then, with r²SCAN+rVV10, the best at each charge that the defect held. A relaxation stops, often at its first step in the second functional, once it is predicted to gain under 4 meV more in the first or 8 meV in the second, and that gain is counted. One that runs out of steps may have up to 50 meV left. The size correction (after Kumagai and Oba) uses a static permittivity taken as 5.6 to 15.5 by axis. In our DFT code's perturbation theory with r²SCAN a polar vibration is too near zero in frequency to fix the permittivity, and that vibration is taken as real and very soft. Of three sites it is on the one that is lowest at a charge of +2, by 0.18 and 0.20 eV in PBEsol. Its other charges were started only there, and on another site its levels may differ. Of the four sites that Se has, only three were calculated.", "The defect is neutral at every Fermi level, with no level found in the gap. No positive state was found to be stable in the gap. No negative state was found to be stable in the gap.", "Counting from the valence-band top, the study from r²SCAN+rVV10's energies, in HSE06's gap of 0.9 eV, has no level in the gap.", "At a charge of 0, its 3 nearest Mo (at first 2.52 Å away) move about 0.05 Å inwards.", "No run was made at a negative charge, since the search stops where PBEsol shows no level of the defect's own for more electrons, so such a state isn't ruled out.", "The remaining notes are on the crystal's structure and ground state.", "The crystal lies 20 meV per atom above another structure of this formula, one from our own calculations in space group Cmcm.", "At its size, the gap in r²SCAN+rVV10 is typically 20 to 40% too narrow, by our tests, and can be under half the real one."]}, "run_times": {"this_property": ["Our DFT code, r²SCAN DFPT permittivity and Born charges with their ground state (9 atoms, 288 k-points, further k-points of its own for the field's response): 33 s on 16 vCPUs (AMD EPYC).", "Our DFT code, RPA@r²SCAN dielectric matrix at one q-point with its ground state (9 atoms, 9 k-points, 764 empty bands, 150 eV screening cutoff): 31 s on 16 vCPUs (Intel Xeon).", "Our DFT code, DD-RSH-CAM single point, 2 runs (9 atoms, 144 k-points): 44 to 96 s each on 16 vCPUs.", "Our DFT code, DD-RSH-CAM's screened stand-in single point with band energies (9 atoms, 144 k-points, bands at 3 k-points): 2.8 min on 16 vCPUs (Intel Xeon).", "Our DFT code, r²SCAN single point, 2 runs (9 atoms): 12 s (98 k-points) and 15 s (288 k-points) on 4 vCPUs (AMD EPYC).", "Our DFT code, r²SCAN single point with band energies, 3 runs (9 atoms, 144 k-points): from 11 s (bands at 9 k-points) to 27 s (bands at 105 k-points) on 4 vCPUs (AMD EPYC), summing to 55 s.", "Our DFT code, HSE06 single point with band energies (9 atoms, 144 k-points, bands at 2 k-points): 2.6 min on 16 vCPUs (Intel Xeon).", "Our DFT code, HSE06 single point (9 atoms, 144 k-points): 35 s on 16 vCPUs (AMD EPYC).", "Our DFT code, r²SCAN single point with band energies (9 atoms, 144 k-points, bands at 4 k-points): 8 s on 4 vCPUs (Intel Xeon).", "Our DFT code, r²SCAN DFPT Γ-point phonons, permittivity and Born charges with their ground state (9 atoms, 288 k-points, further k-points of its own for the field's response): 38 s on 16 vCPUs (AMD EPYC).", "pydefect, finite-size charge corrections, 5 runs: 2 s each on 4 vCPUs, summing to 10 s.", "Its runs, timed or not, include those on the perfect crystal, and the semilocal search for the defect's structures."]}}